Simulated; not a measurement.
{"formula": "C22H24N2NiO8", "space_group": "P-1", "property": "Bader charges", "method": {"name": "r²SCAN+rVV10, with Bader's analysis of the density", "program": "our DFT code", "known_error": "In our tests on over 100 crystals, our DFT code's and VASP's mean charges of an element differed by 0.01 e in the median, and by about 0.3 e at most, in perchlorates, where our DFT code's match a calculation with all the electrons."}, "notes": ["Sites are numbered by element in the order of the structure's list, and are given only where an element's atoms differ by 0.05 e or more.", "A Bader charge is not an oxidation state: in a salt it's usually smaller, and in an alloy it also counts how the atoms share the space.", "Our own script averages the atoms' charges, and gives any maximum of the density on a bond between two like atoms of a non-metal or metalloid to those atoms.", "The remaining notes are on the crystal's structure and ground state.", "Without a U, the gap in r²SCAN+rVV10 of a compound with moments on an open d shell can be several times too narrow.", "r²SCAN+rVV10 can choose the wrong magnetic order, or give one to a crystal that really has none."], "caution": "The crystal's structure or ground state is in some doubt; see the notes after the results.", "values": {"mean_charges_e": {"N": -1.32, "H": 0.27, "Ni": 1.34, "C": 0.23, "O": -1.27}, "charges_of_unlike_sites_e": {"H1": 0.1, "H2": 0.07, "H3": 0.64, "H4": 0.64, "H5": 0.07, "H6": 0.06, "H7": 0.09, "H8": 0.64, "H9": 0.63, "H10": 0.08, "H11": 0.12, "H12": 0.06, "C1": -0.03, "C2": 0.54, "C3": -0.04, "C4": -0.02, "C5": -0.01, "C6": -0.05, "C7": 0.53, "C8": -0.05, "C9": -0.01, "C10": 1.7, "C11": -0.03}, "mean_basin_volumes_Å3": {"N": 12.4, "H": 4.4, "Ni": 8.8, "C": 10.1, "O": 15.9}}, "structure": {"cell": {"a": 7.01, "b": 7.121, "c": 10.235, "alpha": 97.37, "beta": 101.53, "gamma": 97.97}, "sites": [["N", "2i", 0.1769, 0.0419, 0.1943], ["H", "2i", 0.0486, 0.092, 0.731], ["H", "2i", 0.0477, 0.5585, 0.749], ["H", "2i", 0.077, 0.6694, 0.0644], ["H", "2i", 0.1234, 0.384, 0.0519], ["H", "2i", 0.1612, 0.8768, 0.4845], ["H", "2i", 0.2545, 0.381, 0.3919], ["H", "2i", 0.2591, 0.3954, 0.8431], ["H", "2i", 0.3053, 0.8666, 0.9546], ["H", "2i", 0.3358, 0.0803, 0.9285], ["H", "2i", 0.3448, 0.8447, 0.6531], ["H", "2i", 0.4221, 0.1829, 0.1424], ["H", "2i", 0.4777, 0.4104, 0.6123], ["Ni", "1a", 0, 0, 0], ["C", "2i", 0.0275, 0.5309, 0.6401], ["C", "2i", 0.1085, 0.9619, 0.2913], ["C", "2i", 0.1433, 0.4337, 0.4398], ["C", "2i", 0.1743, 0.4623, 0.5813], ["C", "2i", 0.2287, 0.9452, 0.4125], ["C", "2i", 0.3557, 0.4228, 0.6622], ["C", "2i", 0.3701, 0.1128, 0.2196], ["C", "2i", 0.3803, 0.3971, 0.7916], ["C", "2i", 0.4322, 0.0108, 0.4373], ["C", "2i", 0.4356, 0.6449, 0.1274], ["C", "2i", 0.5009, 0.0986, 0.3371], ["O", "2i", 0.0434, 0.2837, 0.9794], ["O", "2i", 0.2352, 0.9634, 0.9126], ["O", "2i", 0.2705, 0.5884, 0.1539], ["O", "2i", 0.4577, 0.7387, 0.0324]], "relaxed_in": "r²SCAN+rVV10", "starting_structure": "a measured one from the Crystallography Open Database"}, "ground_state": {"method": "r²SCAN+rVV10", "program": "our DFT code", "energy_above_hull_meV_per_atom": 151, "magnetic_order": "ferromagnetic", "kind_of_order_is_decided_in_this_method": false}, "notes_on_the_results": {"notes": ["The remaining notes are on the crystal's structure and ground state.", "Its volume ends 6% smaller than in the measured structure from which it began. The calculation leaves out thermal and zero-point expansion.", "The magnetic order is undecided, since the lowest states are too close to rank with confidence. The spins lie 7.0 Å or more apart and hardly couple, so they would be paramagnetic at all but the lowest temperatures."]}, "run_times": {"this_property": ["Our DFT code, r²SCAN+rVV10 single point with Bader charges (57 atoms, 96 k-points, spin-polarised): 2.0 min on 16 vCPUs (AMD EPYC)."]}}